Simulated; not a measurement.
{"formula": "Hf2NbZn2", "space_group": "C2/m", "property": "orbital make-up of the electronic states", "method": {"name": "r²SCAN, with Löwdin's projections of the states", "program": "our DFT code", "known_error": "In our tests on 61 crystals, our DFT code and VASP agreed within 0.05 eV on a centre and 1 point on a share nine times in ten, but another choice of orbitals often changes a share by 10 to 60% of itself, and typically moves a centre by 0.1 eV, or by 0.3 for an early metal's d and 0.7 for a metal's p."}, "notes": ["Our DFT code projects the states on free atoms' orbitals, made orthogonal by Löwdin's method, and our own script averages over energy, so counts and shares are approximate.", "A shell's centre is the mean energy of the middle 80% of its filled states, over all its element's atoms, and its marks are the means around their 10% and 90% points. Its count includes its share of the bonds, so a formally empty shell has one too.", "In our tests against measurement (in arXiv:1505.05245 and arXiv:2007.11150), r²SCAN put the d states of Zn and Cd 1.6 to 3.2 eV too high.", "Energies are from the Fermi level, and states are counted down to −17 eV. A shell may have gaps between its marks, so its centre is a mean and needn't be a level. Weight in a distant band can pull a mark far out, and the centre too.", "Densities of states are of both spins, and are converged to about 5%, except beside narrow peaks and in dips. Those at the Fermi level are averaged over about 0.1 eV, so beside a steep edge they take in its tail.", "The rest of the states lies in shells that aren't named, such as most elements' outer s, or in no orbital, as between the atoms. Most metals' empty p shells aren't projected on, so their neighbours' counts and shares take in part of that weight.", "These states are calculated without spin–orbit coupling, which would split Hf 5d."], "caution": "The crystal's structure or ground state is in some doubt; see the notes after the results.", "values": {"filled_shells": {"Hf 5d": {"electrons_per_atom": 3.3, "centre_eV": -1.72, "lower_mark_eV": -4.6, "upper_mark_eV": -0.3}, "Nb 4d": {"electrons_per_atom": 4.6, "centre_eV": -1.36, "lower_mark_eV": -3.4, "upper_mark_eV": -0.3}, "Zn 3d": {"electrons_per_atom": 9.9, "centre_eV": -7.28, "lower_mark_eV": -7.6, "upper_mark_eV": -6.9}}, "states_at_the_fermi_level_per_eV_per_atom": 0.68, "mean_states_per_eV_per_atom_in_ranges_from_the_fermi_level": {"−1.5 to 0 eV": 0.95, "−0.3 to 0 eV": 0.82, "0 to 0.3 eV": 0.78, "0 to 1.5 eV": 0.54}, "shares_at_the_fermi_level_percent": {"Hf 5d": 45, "Nb 4d": 32, "Zn 3d": 1, "the rest": 22}, "states_at_the_fermi_level_per_eV_per_atom_of_its_element": {"Hf 5d": 0.77, "Nb 4d": 1.09, "Zn 3d": 0.014}}, "structure": {"cell": {"a": 13.527, "b": 4.488, "c": 3.042, "beta": 102.96}, "sites": [["Hf", "4i", 0.3891, 0, 0.1849], ["Nb", "2a", 0, 0, 0], ["Zn", "4i", 0.1973, 0, 0.4661]], "relaxed_in": "r²SCAN", "starting_structure": "a calculated one from the Alexandria database"}, "ground_state": {"method": "r²SCAN", "program": "our DFT code", "energy_above_hull_meV_per_atom": 103, "magnetic_order": "none"}, "notes_on_the_results": {"notes": ["Within 1.5 eV of the Fermi level the density of states, per eV and atom and averaged over about 0.1 eV, is highest (1.44) at −0.55 eV. It stays above half of that from −1.28 to −0.08 eV. Within 1.5 eV of the Fermi level it is lowest (0.25) at +1.00 eV.", "The remaining notes are on the crystal's structure and ground state.", "Started from a learned potential's guess instead, DFT relaxes the crystal into another form, with space group Cmmm and 18.18 Å³ per atom, which is 38 meV per atom lower, and which the energy above the hull doesn't count."]}, "run_times": {"this_property": ["Our DFT code, r²SCAN single point with density of states (5 atoms, 972 k-points, 5,632-point k-mesh for the density of states): 63 s on 16 vCPUs (Intel Xeon)."]}}